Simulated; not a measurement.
{"series": "Core levels after adsorption of the hydrides of Si, P, S and Cl on bare Ge(100), with buckled dimers (p(2×2))", "what_changes": "the element", "about": "These values are gathered from the members' own records, and the series may have further members that aren't given here. A pair of members is compared in the methods that have both. The methods disagree on it if two put it in opposite orders, each by more than any stated margin, and it's otherwise too close to tell if one is within that margin. Signs are counted likewise. A percentage is null where the mean size is within the margin. Agreement between methods doesn't show that they're right.", "quantities": [{"quantity": "shift of the named atom's line from the free molecule's, in eV", "methods_and_checks": ["Plane-wave PAW DFT in VASP 6.6.1, as the difference of total energies with and without a core hole, corrected on a surface for the hole's periodic images. Each functional takes the same structure, which r²SCAN+rVV10 in our DFT code relaxed, mostly from a learned potential's proposal. Each element's binding energies are tied to one measured line, so the functionals' agreement on their size shows little, and it's their changes between members that test them. The runs have a frozen core, and on our test molecules r²SCAN's 2p shifts of Al, Si, P and S were on average 6 to 7% larger than all-electron PySCF's, by up to 0.6 eV, and some metals' were off by as large a share or more. A small shift whose initial- and final-state parts nearly cancel can be off by a larger one. A member with unlike atoms of an element gives the sort that its note names. Unless the quantity names an element, that atom can be of another element from one member to the next, as the one that binds comes first. Outside metals each face has its own zero, its vacuum level, so a change of binding energy between faces includes that of their potentials, and spectra wouldn't show it as it stands. Members can differ in their site and coverage, and their own records have the known errors."], "members": [{"member": "PH3", "note": "2p3/2 of P in PH3, bonded to 3 H, and to Ge of the surface; counted from free PH3's P bonded to 3 H; its sort is unchecked against measurements", "r²SCAN": -0.5, "HSE06": -0.48, "PBEsol": -0.72}, {"member": "H2S", "note": "2p3/2 of S in H2S, bonded to 2 H, and to Ge of the surface; counted from free H2S's S bonded to 2 H; its own record has a doubt; its sort is unchecked against measurements. Its energy was slow to settle, probably as electrons drifted into a level that the hole pulls down, so every functional's value may include some or all of that transfer.", "HSE06": -0.92, "PBEsol": -1.15}]}, {"quantity": "shift from the substrate's own line, of a surface atom that the species has changed, in eV", "methods_and_checks": ["Plane-wave PAW DFT in VASP 6.6.1, as the difference of total energies with and without a core hole, corrected on a surface for the hole's periodic images. Each functional takes the same structure, which r²SCAN+rVV10 in our DFT code relaxed, mostly from a learned potential's proposal. Each element's binding energies are tied to one measured line, so the functionals' agreement on their size shows little, and it's their changes between members that test them. The runs have a frozen core, and on our test molecules r²SCAN's 2p shifts of Al, Si, P and S were on average 6 to 7% larger than all-electron PySCF's, by up to 0.6 eV, and some metals' were off by as large a share or more. A small shift whose initial- and final-state parts nearly cancel can be off by a larger one. A member with unlike atoms of an element gives the sort that its note names. Unless the quantity names an element, that atom can be of another element from one member to the next, as the one that binds comes first. Outside metals each face has its own zero, its vacuum level, so a change of binding energy between faces includes that of their potentials, and spectra wouldn't show it as it stands. Members can differ in their site and coverage, and their own records have the known errors."], "members": [{"member": "PH3", "note": "3d5/2 of surface Ge bonded to 3 Ge, and to P of the species; its sort is unchecked against measurements", "r²SCAN": 0.32, "HSE06": 0.35, "PBEsol": 0.3}, {"member": "H2S", "note": "3d5/2 of surface Ge bonded to 3 Ge, and to S of the species; its sort is unchecked against measurements", "r²SCAN": 0.36, "HSE06": 0.42, "PBEsol": 0.32}], "agreement": {"margin": 0.1, "all methods": {"on_each_member's_sign": {"agree": 2, "disagree": 0}, "on_each_pair's_order": {"agree": 0, "disagree": 0, "too_close_to_tell": 1}}, "HSE06 against r²SCAN": {"on_each_member's_sign": {"agree": 2, "disagree": 0}, "on_each_pair's_order": {"agree": 0, "disagree": 0, "too_close_to_tell": 1}, "mean_difference": 0.045, "mean_absolute_difference_as_percent_of_the_mean_size": 13.2, "mean_absolute_difference_in_changes_between_members_as_percent_of_their_mean_size": null}, "PBEsol against r²SCAN": {"on_each_member's_sign": {"agree": 2, "disagree": 0}, "on_each_pair's_order": {"agree": 0, "disagree": 0, "too_close_to_tell": 1}, "mean_difference": -0.03, "mean_absolute_difference_as_percent_of_the_mean_size": 8.8, "mean_absolute_difference_in_changes_between_members_as_percent_of_their_mean_size": null}}}]}